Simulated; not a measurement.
{"formula": "Sc3PtGa3Ge2", "space_group": "P-62m", "property": "plasma frequency and Fermi velocity", "method": {"name": "r²SCAN", "program": "The DFT code and BoltzTraP2 26.3.1", "known_error": "In our tests on 28 metals, its plasma frequencies missed the measured ones by 13% in the median and were mostly too high, most of all in the magnets Fe and FeSn, at 1.7 and 2.6 times the measured."}, "notes": ["BoltzTraP2 interpolated the bands from 126 irreducible k-points. The sums over the Fermi surface are at 300 K, without spin–orbit coupling. The plasma frequency is Drude's, unscreened. All electrons are taken to have one mean free path λ, which isn't calculated. Correlations that make electrons heavier are left out."], "structure": {"cell": {"a": 6.694, "c": 4.045}, "sites": [["Sc", "3f", 0.4154, 0, 0], ["Pt", "1a", 0, 0, 0], ["Ga", "3g", 0.7568, 0, 0.5], ["Ge", "2d", "1/3", "2/3", 0.5]], "relaxed_in": "r²SCAN", "starting_structure": "a calculated one from the Alexandria database"}, "values": {"plasma_frequency_eV": 3.18, "rms_fermi_velocity_1e5_m_per_s": 3.53, "resistivity_times_mean_free_path_1e-16_ohm_m2": 19.4, "lowest_plasma_frequency_eV": 2.87, "highest_plasma_frequency_eV": 3.32, "resistivity_times_mean_free_path_along_best_axis_1e-16_ohm_m2": 18.3, "resistivity_times_mean_free_path_along_worst_axis_1e-16_ohm_m2": 22.2}, "ground_state": {"method": "r²SCAN", "program": "dft", "energy_above_hull_meV_per_atom": 0, "magnetic_order": "none"}, "notes_on_the_results": {"notes": ["The plasma frequency is 3.32 eV in the ab plane and 2.87 along c, with a root mean square of 3.18. On their own k-mesh, these sums have 0.54 states per eV and atom at the Fermi level.", "The resistivity times λ is 18.3 × 10⁻¹⁶ Ω m² in the ab plane and 22.2 along c, with a harmonic mean of 19.4."]}, "run_times": {"this_property": ["r²SCAN single point with band energies, 2 runs (9 atoms, 360 k-points): 27 s (bands at 56 k-points) and 36 s (bands at 126 k-points) on 4 vCPUs (AMD EPYC).", "r²SCAN single point with band energies (9 atoms, 360 k-points, bands at 320 k-points): 19 s on 16 vCPUs (AMD EPYC).", "BoltzTraP2, band interpolation and Boltzmann transport, 2 runs (9 atoms, 5 bands): 5 s (56 irreducible k-points) and 5 s (126 irreducible k-points) on 4 vCPUs (AMD EPYC).", "Together these used 9.9 vCPU-minutes."]}}